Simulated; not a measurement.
{"title": "Si(SiH₃)₄(g) + H* → Si(SiH₃)₃* + SiH₄(g), at a surface Ge atom next to Si on H-covered Si(001)-2×1", "sort": "exchange with a surface group", "process": "epitaxy on Si from the vapour, or its doping, pretreatment or contamination", "equation": "Si(SiH₃)₄(g) + H* → Si(SiH₃)₃* + SiH₄(g)", "surface": "H-covered Si(001)-2×1: rows of dimers, eight to a cell. Each dangling bond bears H. The site is the two atoms of one dimer (Ge and Si), which each bear H. The step takes place at the first of those two atoms. In the equation, * marks a group on the surface.", "molecules": ["neopentasilane"], "series": [{"series": "exchange with a surface group, as the reaction changes (crystal: Si; face: (001)-2×1; cover of the other sites: H; at a surface Ge atom next to Si)", "what_changes": "the reaction", "here": "Si(SiH₃)₄(g) + H* → Si(SiH₃)₃* + SiH₄(g)"}, {"series": "exchange with a surface group, as the site's atoms change (reaction: Si(SiH₃)₄(g) + H* → Si(SiH₃)₃* + SiH₄(g); crystal: Si; face: (001)-2×1; cover of the other sites: H)", "what_changes": "the site's atoms", "here": "at a surface Ge atom next to Si"}], "method": {"slab": "The slab has 7 atomic layers, and was built at the bulk's r²SCAN+rVV10 lattice constants. Its lowest two layers are held, as is the underside's ending of H. The top's reconstruction and cover were chosen, and weren't tested against others. For this record DFT relaxed all but the 64 held atoms of the slab's 160 (GeSi₁₁₁H₄₈), in a periodic cell of 15.37 by 15.37 Å at 90° (2.36 nm²) that is 30 Å high.", "dft": "Plane-wave PAW DFT in our DFT code, with a cutoff of 510 eV (around which the plane waves fade out), the single k-point (0.25, 0.25), Gaussian smearing of 0.02 eV and a dipole correction. Each gas is one molecule in a box, at the same cutoff. Structures were converged on r²SCAN+rVV10's own forces, to 0.03 eV/Å unless a doubt says otherwise, by our optimiser, in which a learned potential only chooses the next point. Each energy is then a single point with a search for lower electronic states, magnetic ones included. The values in HSE06-D3(BJ), rev-vdW-DF2, RPBE and ωB97M-V are such single points on r²SCAN+rVV10's structures, and not those methods' own minima or saddles. RPBE has no dispersion term, so can put a state that dispersion binds, as it does a large adsorbed molecule, far too high.", "search": "Paths were searched with the potential PET-MAD (PET-MAD-S 1.6, learned from r²SCAN without spin), with D3(BJ) added. From 1 choice of reacting atoms it relaxed 336 poses with the bonds half made, tried to climb from 61 of them to saddles, and drove the bonds from 78 other starts, and found 1 path. One of the lowest paths was then tried in DFT. A path, or another reaction altogether, may exist.", "warnings": "The optimiser's points go through the program's interface for dynamics, which can warn of a trajectory's energy whenever the search jumps to an unrelated structure. A real change of electronic state at a given structure shows against its single point, and is then listed as a doubt."}, "known_errors": ["This sort of step hasn't been checked against measurements. Where 17 of our saddles' energies from the gas were set against experiments, mostly for small molecules on silicon and metals, r²SCAN+rVV10 was off by 0.38 eV on average (70% of their mean size), and too low in 16. On the same structures the error was 0.30 eV (55%) in rev-vdW-DF2, 0.28 eV (51%) in RPBE.", "In 94 random steps of this kind, a second search with two to four times the tries found a path more than 0.1 eV lower, or one with no barrier, in 6, where barriers averaged 1.0 eV. Six slower ones hadn't ended, and neither search can find a mechanism that wasn't among its routes.", "On our structures, mostly of non-metals, VASP's single points repeated 133 of r²SCAN+rVV10's barriers to 0.008 eV on average (1% of their mean size), and 159 reaction energies to 0.012 eV (1%). A finer k-mesh moved such values by under 0.01 eV on average (under 1%), and by 0.17 eV at most.", "Energies are electronic ones, extrapolated to no smearing, with no zero-point, thermal or entropy terms and no spin–orbit coupling. They hold for this slab and coverage, and the slab's size wasn't varied for this case."], "reacting_bonds": {"where_the_product's_search_began": "the two bonds swap partners", "bonds_to_form": ["Si161–Ge11", "Si162–H159"], "bonds_to_break": ["Si161–Si162", "Ge11–H159"]}, "outcome": "No path for this step was found, so the barrier is unknown. One search ended thus: “The path has a hump, beyond which no minimum was found.” The product is the lowest that a separate search with the potential found, relaxed by DFT.", "values": [{"quantity": "barrier", "definition": "No path was found.", "eV": null}, {"quantity": "adsorption energy", "definition": "The energy of the adsorbed complex less that of the reactants apart. It's negative where the gas binds, before it reacts. Only places near the reacting sites were searched.", "eV": {"r²SCAN+rVV10": -0.5, "HSE06-D3(BJ)": -0.78, "rev-vdW-DF2": -0.53, "RPBE": 0.51, "ωB97M-V": -0.72}, "agreement": "The slab's 4 methods with dispersion agree on the sign, and span 0.28 eV, or 56% of r²SCAN+rVV10's value. RPBE, without dispersion, has the opposite sign to r²SCAN+rVV10."}, {"quantity": "reaction energy", "definition": "The energy of the products apart less that of the reactants apart. It's negative where the step releases energy.", "eV": {"r²SCAN+rVV10": -0.65, "HSE06-D3(BJ)": -0.94, "rev-vdW-DF2": -0.71, "RPBE": 0.22, "ωB97M-V": -0.87}, "agreement": "The slab's 4 methods with dispersion agree on the sign, and span 0.29 eV, or 45% of r²SCAN+rVV10's value. RPBE, without dispersion, has the opposite sign to r²SCAN+rVV10."}], "states": {"about": "All of these are r²SCAN+rVV10's, unless a key names another method. An atom's number is its place in the cell, and a bonded neighbour is any atom within about 1.3 times the sum of the covalent radii, which at a saddle can be a mere contact. Energies count from the surface before the step, with any arriving gas far away. Stiff vibrations are the harmonic ones above 1300 cm⁻¹, of the atoms around the reacting bonds alone. Bader's charges are left out where their basins were doubtful, and on a slab with covalent bonds between like atoms, where their signs can mislead. Löwdin's are on another scale, and are too positive by the electrons that their orbitals miss, as their mean shows. A slab's gap and edges are those of the whole thin slab at its k-points, surface states and underside included, so they aren't the material's own. Those points omit Γ, so they can overstate even the slab's gap, and serve only to compare states. Where a molecule has no bound empty level, its LUMO is a state of its box. The dipole is the whole cell's, and is positive where its positive end is on top.", "in_order": [{"state": "the surface before the step", "is": "a minimum", "lengths_Å": {"Ge11–H159": 1.54}, "stiff_vibrations_per_cm": [2064], "bonded_neighbours_Å": {"Ge11": "H159 1.54, Si23 2.39, Si27 2.39, Si12 2.45", "H159": "Ge11 1.54"}, "loewdin_charges_e": {"Ge11": 0.03, "H159": -0.01, "mean of all atoms": 0.04}, "gap_eV": {"r²SCAN+rVV10": 1.98, "HSE06-D3(BJ)": 2.44}, "band_edges_from_the_vacuum_eV": {"r²SCAN+rVV10": {"highest_filled": -5.37, "lowest_empty": -3.39}, "HSE06-D3(BJ)": {"highest_filled": -5.62, "lowest_empty": -3.18}}, "dipole_e_Å": 0.21}, {"state": "the arriving gas", "is": "a molecule of Si₅H₁₂", "lengths_Å": {"Si161–Si162": 2.34}, "stiff_vibrations_per_cm": [2206, 2215, 2215], "bonded_neighbours_Å": {"Si161": "Si170 2.34, Si174 2.34, Si166 2.34, Si162 2.34", "Si162": "H164 1.49, H165 1.49, H163 1.49, Si161 2.34"}, "loewdin_charges_e": {"Si161": -0.07, "Si162": 0.41, "mean of all atoms": 0.05}, "homo_lumo_gap_eV": {"r²SCAN+rVV10": 6.25, "HSE06-D3(BJ)": 6.84}}, {"state": "the adsorbed complex", "is": "a minimum off the path, the lowest that was found with the gas whole, which may lie at another site", "energy_eV": -0.5, "lengths_Å": {"Si161–Si162": 2.35, "Si162–H159": 2.73, "Si161–H159": 2.83}, "stiff_vibrations_per_cm": [2046, 2194, 2204, 2208], "bonded_neighbours_Å": {"H159": "Ge11 1.54", "Si161": "Si166 2.34, Si174 2.34, Si170 2.34, Si162 2.35", "Si162": "H164 1.49, H163 1.49, H165 1.49, Si161 2.35"}, "loewdin_charges_e": {"H159": -0.05, "Si161": -0.07, "Si162": 0.41, "mean of all atoms": 0.04}, "gap_eV": {"r²SCAN+rVV10": 1.98, "HSE06-D3(BJ)": 2.43}, "dipole_e_Å": 0.17}, {"state": "the surface after the step", "is": "a minimum", "lengths_Å": {"Si161–Ge11": 2.4}, "bonded_neighbours_Å": {"Ge11": "Si161 2.40, Si27 2.40, Si23 2.40, Si12 2.46", "Si161": "Si170 2.33, Si166 2.34, Si174 2.34, Ge11 2.40"}, "loewdin_charges_e": {"Ge11": -0.07, "Si161": -0.03, "mean of all atoms": 0.04}, "gap_eV": {"r²SCAN+rVV10": 1.98, "HSE06-D3(BJ)": 2.43}, "band_edges_from_the_vacuum_eV": {"r²SCAN+rVV10": {"highest_filled": -5.37, "lowest_empty": -3.39}, "HSE06-D3(BJ)": {"highest_filled": -5.62, "lowest_empty": -3.19}}, "dipole_e_Å": 0.21}, {"state": "the leaving gas", "is": "a molecule of SiH₄", "lengths_Å": {"Si162–H159": 1.48}, "stiff_vibrations_per_cm": [2237, 2242, 2243, 2243], "bonded_neighbours_Å": {"H159": "Si162 1.48", "Si162": "H163 1.48, H165 1.48, H159 1.48, H164 1.48"}, "loewdin_charges_e": {"H159": -0.08, "Si162": 0.56, "mean of all atoms": 0.05}, "homo_lumo_gap_eV": {"r²SCAN+rVV10": 8.81, "HSE06-D3(BJ)": 9.02}}]}, "structures": {"about": "Positions in Å of the reacting groups and the atoms that hold them, with the vacuum along +z. The slab is periodic in its plane, so two bonded atoms may be printed a cell apart. The minima and saddles are r²SCAN+rVV10's.", "the surface before the step": "Ge11 8.40 7.69 15.02; Si12 10.85 7.69 14.99; Si23 7.79 5.74 13.76; Si27 7.79 9.63 13.76; H159 7.85 7.69 16.46", "the surface after the step": "Ge11 8.39 7.69 15.07; Si12 10.84 7.69 14.99; Si23 7.80 5.75 13.77; Si27 7.80 9.63 13.77; Si161 7.46 7.71 17.28; Si166 6.10 5.83 17.64; H167 4.93 6.22 18.46; H168 5.62 5.31 16.34; H169 6.83 4.74 18.35; Si170 9.19 7.77 18.85; H171 8.63 7.82 20.23; H172 10.04 6.56 18.72; H173 10.02 8.98 18.63; Si174 6.06 9.56 17.58; H175 5.62 10.07 16.26; H176 4.86 9.16 18.36; H177 6.74 10.66 18.31"}, "run_times": ["relaxations with the learned potential PET-MAD and D3(BJ) (160 atoms): 20 s on 8 vCPUs (Intel Xeon).", "search for the step's paths with the learned potential PET-MAD and D3(BJ), 2 runs (177 atoms): 6,322 to 17,557 s each on 16 vCPUs (Intel Xeon).", "r²SCAN+rVV10 relaxation in our DFT code, with the learned potential PET-MAD choosing the steps, 7 runs (160 to 177 atoms): 94 to 593 s each on 16 vCPUs (AMD EPYC, Intel Xeon).", "r²SCAN+rVV10 single point in our DFT code, with a search for lower electronic states, 7 runs (160 to 177 atoms): 120 to 292 s each on 16 vCPUs (AMD EPYC, AMD EPYC 9755, Intel Xeon).", "r²SCAN+rVV10 relaxation of a molecule in our DFT code, with the learned potential PET-MAD choosing the steps, 2 runs (5 to 17 atoms): 78 to 81 s each on 8 vCPUs (Intel Xeon).", "r²SCAN+rVV10 single point of a molecule in our DFT code, with a search for lower electronic states, 2 runs (5 to 17 atoms): 62 to 99 s each on 8 vCPUs (Intel Xeon).", "r²SCAN+rVV10 search for saddles and their ends in our DFT code, with the learned potential PET-MAD choosing the steps, 2 runs (177 atoms): 2,575 to 10,139 s each on 16 vCPUs (AMD EPYC, Intel Xeon).", "search for the lowest product with the learned potential PET-MAD and D3(BJ) (177 atoms): 592 s on 16 vCPUs (AMD EPYC).", "rev-vdW-DF2 single point of a molecule in our DFT code, with a search for lower electronic states, 2 runs (5 to 17 atoms): 40 to 42 s each on 8 vCPUs (Intel Xeon).", "RPBE single point of a molecule in our DFT code, with a search for lower electronic states, 2 runs (5 to 17 atoms): 18 to 32 s each on 8 vCPUs (Intel Xeon).", "HSE06-D3(BJ) single point of a molecule in our DFT code, with a search for lower electronic states, 2 runs (5 to 17 atoms): 15 to 49 s each on 8 vCPUs (AMD EPYC 9755, Intel Xeon).", "ωB97M-V single point of a molecule in our DFT code, with a search for lower electronic states, 2 runs (5 to 17 atoms): 56 to 479 s each on 8 vCPUs (AMD EPYC 9755, Intel Xeon).", "rev-vdW-DF2 single point in our DFT code, with a search for lower electronic states, 4 runs (160 to 177 atoms): 102 to 230 s each on 16 vCPUs (AMD EPYC, Intel Xeon).", "RPBE single point in our DFT code, with a search for lower electronic states, 4 runs (160 to 177 atoms): 76 to 146 s each on 16 vCPUs (AMD EPYC, Intel Xeon).", "HSE06-D3(BJ) single point in our DFT code, with a search for lower electronic states (160 atoms): 24 s on one H200.", "ωB97M-V single point in our DFT code, with a search for lower electronic states (160 atoms): 87 s on one H200.", "HSE06-D3(BJ) single point in our DFT code, with a search for lower electronic states, 3 runs (172 to 177 atoms): 26 to 30 s each on one H100.", "a run of our DFT code that needed more memory (172 atoms): 3,145 s on 16 vCPUs (Intel Xeon).", "ωB97M-V single point in our DFT code, with a search for lower electronic states, 3 runs (172 to 177 atoms): 93 to 98 s each on one H100.", "r²SCAN+rVV10 force constants by finite differences in our DFT code, 4 runs (160 to 177 atoms): 587 to 2,113 s each on 16 vCPUs (AMD EPYC, AMD EPYC 9755, Intel Xeon).", "r²SCAN+rVV10 force constants by finite differences in our DFT code, 2 runs (5 to 17 atoms): 202 to 520 s each on 8 vCPUs (Intel Xeon)."]}